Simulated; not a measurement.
{"formula": "Nb4As3", "space_group": "Cmcm", "property": "optical response and colour of a metal", "method": {"name": "r²SCAN", "program": "dft", "known_error": "In our tests on 21 metals, its reflectance near 633 nm missed the measured one by 4 percentage points in the median, but by 19 to 28 in copper, TiN and AuAl₂, and in an earlier test by 38 in VN."}, "notes": ["The spectrum is that of independent particles, without local fields or spin–orbit coupling. The free electrons' damping isn't calculated, but taken as 0.1 eV. The transitions between bands are smeared by 0.1 eV, and their lifetimes, which would smooth peaks and dips, are left out.", "A reflectance is a flat surface's at normal incidence, and the colour is that of its mirror reflection in daylight. They and ε are means over polarisations. The film is free-standing and has that mean ε, and the sunlight is AM1.5G. The sphere is far smaller than the wavelength, and a value for a range is a mean over photon energy.", "The lowest plasmon is taken as the first energy at which ε₁ rises through zero with an ε₂ under 2, or under 5 if that zero is sharp. The strongest peak of energy loss can lie far higher. Over 8 eV ε₁ often grazes zero, so the plasmon can be many eV wide, and another zero could have counted. Its energy hasn't been tested against measurement."], "caution": "The crystal's structure or ground state is in some doubt; see the notes after the results.", "structure": {"cell": {"a": 3.545, "b": 14.741, "c": 18.763}, "sites": [["Nb", "4a", 0, 0, 0], ["Nb", "4c", 0, 0.0568, 0.25], ["Nb", "8f", 0, 0.2636, 0.1595], ["Nb", "8f", 0, 0.3283, 0.5263], ["Nb", "8f", 0, 0.4686, 0.1191], ["As", "4c", 0, 0.4166, 0.25], ["As", "4c", 0, 0.6958, 0.25], ["As", "8f", 0, 0.1001, 0.1169], ["As", "8f", 0, 0.1553, 0.5785]], "relaxed_in": "r²SCAN", "starting_structure": "a measured one from the Crystallography Open Database"}, "values": {"unscreened_plasma_energy_of_free_electrons_eV": 2.44, "least_unscreened_plasma_energy_over_polarisations_eV": 2.33, "polarisation_of_plasmon_and_onset": "none, as they are those of the mean ε", "lowest_plasmon_eV": 21.35, "interband_onset_eV": null, "reflectance_percent": {"450 nm": 49, "550 nm": 52, "633 nm": 54, "650 nm": 54}, "permittivity_at_633_nm": {"ε1": 0.88, "ε2": 21}, "interband_ε2": {"0.5 eV": 82, "0.75 eV": 51, "1 eV": 48, "1.25 eV": 32, "1.5 eV": 28, "2 eV": 21, "3 eV": 15, "5 eV": 12}, "colour_CIELAB": {"L*": 77, "a*": 0, "b*": 3, "C*": 3}, "sunlight_absorbed_by_an_opaque_piece_percent": 43, "daylight_through_a_10_nm_film_percent": 23, "width_of_hyperbolic_range_eV": 0.0, "absorption_of_a_small_sphere_in_water_um2_per_um3": {"400 to 700 nm": 14, "700 to 1350 nm": 4.6}, "mean_interband_ε2_from_800_to_2500_nm": 45}, "ground_state": {"method": "r²SCAN", "program": "dft", "energy_above_hull_meV_per_atom": 24, "magnetic_order": "none"}, "notes_on_the_results": {"notes": ["The free electrons' plasma energy is 2.44 eV (2.5 along a, 2.3 along b and 2.5 along c). The mean ε₁ first rises through zero at 0.74 eV, but with an ε₂ of 53 that is too damped to count as a plasmon. The lowest zero that is sharp, or has little loss, is the plasmon at 21.35 eV.", "The mean ε₂ of the transitions between bands is already over 1 at 0.3 eV, the lowest energy that is looked at, so no onset is given. A clear window, in which it stays under 1 just above the plasmon, is looked for only where the plasmon lies under 5 eV.", "At 633 nm, depending on the polarisation, it reflects 54% along a, 55% along b and 53% along c, a contrast of 2 points.", "The absorption of a small sphere of it in water has no strong, clear peak between 0.5 and 5 eV, but rises to 40 μm² per μm³ by 5 eV. The sphere's plasmon needs ε₁ near −3.5 and a small ε₂.", "From 0.57 eV to 1.96 eV, ε₁ is negative for one polarisation and positive for another, and that is the widest of several such stretches. But to count as hyperbolic it has to be larger in size than ε₂ in both, and no such range is 0.05 eV wide. Within that stretch it comes nearest at 0.76 eV, where ε is 1.7 + 43i along a, −17 + 51i along b and 19 + 60i along c.", "The remaining notes are on the crystal's structure and ground state.", "Learned potentials relaxed some other structures of this formula and put them higher, and DFT didn't calculate them, so one may still be lower."]}, "run_times": {"this_property": ["r²SCAN single point with independent-particle optics (28 atoms, 160 k-points, 224 empty bands): 2.1 h on 16 vCPUs (AMD EPYC)."]}}